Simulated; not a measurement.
{"formula": "RbDyS2", "space_group": "R-3m", "property": "lattice thermal conductivity", "of": {"temperature_K": 300}, "method": {"name": "the phonons' Boltzmann equation with three-phonon, four-phonon and isotope scattering, and wave-like tunnelling between branches, on forces from r²SCAN+rVV10", "program": "Our DFT code, phono3py 4.13 and FourPhonon 1.3, with our own scripts for the force constants", "known_error": "In our test of r²SCAN near 300 K on 44 crystals that are bonded in three dimensions, it lay typically 13% above single crystals' measured values and 50% above polycrystals', and one in ten was off by a factor of 2."}, "notes": ["The conductivity is a mean over directions, for the perfect lattice as it is at 0 K, whether or not that survives to this temperature.", "The force constants were fitted to the forces in 108 randomly displaced supercells, with Born charges found by perturbation theory in our DFT code with r²SCAN.", "The strongest bonds set the cubic forces' share, which says little of a loosely held atom.", "The carriers' medians are weighted by the heat that each mode carries, and that of the free path needn't be the product of the other two. These medians follow whichever modes still carry the heat, so more scattering can raise them.", "Branches are counted from the lowest at each wavevector.", "The phonons' mesh has 3,969 wavevectors, and a listed mode's share of the heat is that of all its equivalent wavevectors together. The modes nearest Γ also stand for the longer waves that the mesh misses, so their shares, and those of the lowest frequencies, depend on the mesh.", "Tunnelling between branches is in the conductivity, and is left out of the shares of the heat and of the medians.", "The grains' walls are taken to scatter every phonon. The values by axis within one grain include tunnelling.", "The 4f levels of Dy, which scatter phonons and hold heat in a real crystal, are left out.", "Wavevectors q are in the reciprocal axes of the conventional cell.", "Our tests of these vibrations against measurement had no crystal with a partly filled 4f shell in the core.", "The remaining notes are on the crystal's structure and ground state.", "Dy is calculated as trivalent, with its 4f electrons held in the core, so their moment and levels are left out. Its PAW file is pslibrary's, regenerated with an added f projector that was set by agreement with VASP.", "The gap in r²SCAN+rVV10 is usually too narrow, but the 4f levels that are left out, above all Pr's and Tb's, can really lie inside a wide gap, and make the real one narrower still."], "structure": {"cell": {"a": 4.036, "c": 22.828}, "sites": [["Rb", "3a", 0, 0, 0], ["Dy", "3b", 0, 0, 0.5], ["S", "6c", 0, 0, 0.2312]], "relaxed_in": "r²SCAN+rVV10", "starting_structure": "a measured one from the Crystallography Open Database"}, "values": {"conductivity_W_per_m_K": 4.6, "conductivity_by_axis_W_per_m_K": {"a": 5.5, "b": 5.5, "c": 3.0}, "isotopically_pure_conductivity_W_per_m_K": 4.7, "conductivity_in_100_nm_grains_W_per_m_K": 3.3, "conductivity_by_axis_within_one_100_nm_grain_W_per_m_K": {"a": 4.0, "b": 4.0, "c": 1.9}, "frequency_below_which_heat_is_carried_in_100_nm_grains_cm-1": {"50%": 65, "90%": 118}, "percent_of_heat_by_the_lowest_three_branches_in_100_nm_grains": 69, "lattice_thermal_diffusivity_mm2_per_s": 3.2, "isochoric_heat_capacity_MJ_per_m3_K": 1.46, "heat_carriers": {"median_free_path_nm": 28, "median_speed_km_per_s": 2.0, "median_lifetime_ps": 14, "percent_of_heat_capacity_that_carries_half_the_heat": 3.4}, "frequency_below_which_heat_is_carried_cm-1": {"50%": 57, "90%": 106}, "percent_of_heat_by_frequency_cm-1": {"0 to 20": 8, "20 to 40": 20, "40 to 60": 26, "60 to 80": 21, "80 to 100": 12, "100 to 120": 6, "120 to 140": 2, "140 to 160": 0, "160 to 180": 0, "180 to 200": 0, "over 200": 5}, "percent_of_heat_by_branch": {"1": 29, "2": 23, "3": 23, "4": 4, "5": 13, "6": 3, "7 to 12": 5}, "modes_that_carry_the_most_heat": [{"branch": 3, "at": "q = (1/21, 0, 0)", "equivalent_wavevectors": 6, "frequency_cm-1": 21, "speed_km_per_s": 4.6, "lifetime_ps": 54, "percent_of_heat": 2.6}, {"branch": 1, "at": "q = (0, 1/21, 1/3)", "equivalent_wavevectors": 6, "frequency_cm-1": 17, "speed_km_per_s": 2.6, "lifetime_ps": 130, "percent_of_heat": 2.0}, {"branch": 2, "at": "q = (1/21, 0, 1/3)", "equivalent_wavevectors": 6, "frequency_cm-1": 17, "speed_km_per_s": 2.6, "lifetime_ps": 120, "percent_of_heat": 1.8}, {"branch": 3, "at": "q = (0, 0, 1/3)", "equivalent_wavevectors": 2, "frequency_cm-1": 21, "speed_km_per_s": 4.2, "lifetime_ps": 110, "percent_of_heat": 1.7}, {"branch": 2, "at": "q = (1/21, 0, 0)", "equivalent_wavevectors": 6, "frequency_cm-1": 12, "speed_km_per_s": 2.8, "lifetime_ps": 78, "percent_of_heat": 1.4}, {"branch": 3, "at": "q = (1/21, 1/21, 0)", "equivalent_wavevectors": 6, "frequency_cm-1": 35, "speed_km_per_s": 4.3, "lifetime_ps": 37, "percent_of_heat": 1.2}, {"branch": 3, "at": "q = (0, 1/21, 1/3)", "equivalent_wavevectors": 6, "frequency_cm-1": 27, "speed_km_per_s": 4.0, "lifetime_ps": 36, "percent_of_heat": 1.2}, {"branch": 3, "at": "q = (0, 2/21, 1/3)", "equivalent_wavevectors": 6, "frequency_cm-1": 42, "speed_km_per_s": 3.9, "lifetime_ps": 40, "percent_of_heat": 1.0}], "heat_capacity_weighted_anharmonic_linewidth_percent_of_frequency": 1.6, "cubic_forces_at_classical_thermal_displacements_percent_of_harmonic": 20, "four_phonon_percent_of_heat_carrying_phonons_scattering": 11, "tunnelling_percent_of_conductivity": 2}, "ground_state": {"method": "r²SCAN+rVV10", "program": "our DFT code", "energy_above_hull_meV_per_atom": 0, "magnetic_order_without_4f_moments": "none"}, "notes_on_the_results": {"notes": ["The conductivity would be 15% higher without four-phonon scattering, and 5% lower in the relaxation-time approximation.", "Our own correction for the longest sound waves, which phono3py's mesh samples poorly, gives 6% of the conductivity.", "By the fitted force constants, the lowest optical mode at Γ is 75 cm⁻¹, moving the atoms mostly perpendicular to c, with 70% of its kinetic energy on Rb and 28% on Dy; and the lowest mode of the waves that double the cell, at q = (0, 0, 3/2), is 41 cm⁻¹, moving the atoms mostly perpendicular to c, with 80% of its kinetic energy on Dy and 20% on S. A mode can be low because its atoms are heavy, so these shares needn't show which atom is held most loosely.", "A separate calculation of its harmonic spectrum, by frozen waves, found no imaginary mode at its own wavevectors."]}, "run_times": {"this_property": ["Drawing of randomly displaced supercells: 1 s on 4 vCPUs (Intel Xeon).", "Our DFT code, r²SCAN+rVV10 single point, 42 runs: from 6 s (32 atoms, 2×2×2 k-mesh) to 20 s (32 atoms, 24 k-points) on 16 vCPUs, summing to 7.7 min.", "Our DFT code, r²SCAN+rVV10 single point, 70 runs: from 9 s (16 atoms, 2×2×2 k-mesh) to 31 s (24 atoms, 12 k-points) on 4 vCPUs (AMD EPYC), summing to 20 min.", "Our DFT code, r²SCAN DFPT permittivity and Born charges with their ground state (4 atoms, 100 k-points, 240-point k-mesh for the field's response in a reduced basis, 1,400-point k-mesh for the sum of the electric susceptibility): 2.0 min on 4 vCPUs (AMD EPYC).", "phono3py and FourPhonon, phonon Boltzmann transport with three-phonon scattering and randomly sampled four-phonon processes, after a fit of force constants to given forces (4 atoms, 3,969 three-phonon q-points): 3.4 min on 16 vCPUs (AMD EPYC).", "Together these used 4.4 vCPU-hours."]}}